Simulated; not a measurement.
{"formula": "Ba8MgGa2", "space_group": "Imm2", "property": "orbital make-up of the electronic states", "method": {"name": "r²SCAN, with Löwdin's projections of the states", "program": "our DFT code", "known_error": "In our tests on 61 crystals, our DFT code and VASP agreed within 0.05 eV on a centre and 1 point on a share nine times in ten, but another choice of orbitals often changes a share by 10 to 60% of itself, and typically moves a centre by 0.1 eV, or by 0.3 for an early metal's d and 0.7 for a metal's p."}, "notes": ["Our DFT code projects the states on free atoms' orbitals, made orthogonal by Löwdin's method, and our own script averages over energy, so counts and shares are approximate."], "caution": "Some of these results are doubtful; see the notes after them.", "values": {"filled_shells": null, "shares_at_the_fermi_level_percent": null}, "structure": {"cell": {"a": 6.054, "b": 20.01, "c": 8.305}, "sites": [["Ba", "2a", 0, 0, 0], ["Ba", "2b", 0, 0.5, 0.2227], ["Ba", "4d", 0, 0.1637, 0.6443], ["Ba", "4d", 0, 0.2101, 0.1007], ["Ba", "4d", 0, 0.3968, 0.7751], ["Mg", "2a", 0, 0, 0.4335], ["Ga", "4d", 0, 0.3411, 0.3888]], "relaxed_in": "r²SCAN", "starting_structure": "a calculated one from the Alexandria database"}, "ground_state": {"method": "r²SCAN", "program": "our DFT code", "energy_above_hull_meV_per_atom": 38, "magnetic_order": "ferromagnetic"}, "notes_on_the_results": {"notes": ["A run for this analysis departs from the ground state's: a moment differs by 0.32 μB. So one of the two isn't converged, or they are in different states. For that reason its figures, which follow, don't count as the crystal's values. Filled states per atom, of the shells that this analysis covers, with their centre, and in brackets their mean energies around the 10% and the 90% mark: Ba 5p, 6.0 electrons at −14.41 eV (−14.78 to −14.11); Ga 4s, 1.7 electrons at −5.30 eV (−5.56 to −4.29); Ga 4p, 3.4 electrons at −0.73 eV (−2.42 to −0.17). Energies are from the Fermi level, and states are counted down to −17 eV. A shell may have gaps between its marks, and a little weight in a distant band can pull either one far out.", "A run for this analysis departs from the ground state's: a moment differs by 0.32 μB. So one of the two isn't converged, or they are in different states. For that reason its figures, which follow, don't count as the crystal's values. States at the Fermi level, per eV and per atom of each element: Ba 5d 0.600, Ga 4s 0.014 and Ga 4p 0.635. So the states there are 64% Ba 5d, 17% Ga 4p and 18% in other orbitals. The d shell of Ba is wide enough to take in part of its neighbours' states, so its share can be too high. All the states, of both spins, per eV and atom: 0.677 at the Fermi level. Below it they average 1.311 over 0.3 eV and 1.033 over 1.5 eV, and above it 0.697 and 1.138. Averaged over about 0.1 eV, the curve that gives those means has 1.180 at its own Fermi level, so the figures at the Fermi level depend much on how the states are smeared and sampled. Within 1.5 eV of the Fermi level, and averaged over about 0.1 eV, that density is highest (1.63) at the upper end of that range. It is lowest (0.50) at −0.95 eV.", "The remaining notes are on the crystal's structure and ground state.", "DFT often gives a metal weak moments that the real one lacks, so this one's may not be real."]}, "run_times": {"this_property": ["Our DFT code, r²SCAN single point with density of states, 4 runs (11 atoms, 12×12×12 k-mesh for the density of states, spin-polarised): from 7.3 min (6×6×6 k-mesh) to 14 min (9×9×9 k-mesh) on 16 vCPUs (AMD EPYC), summing to 42 min.", "Our DFT code, r²SCAN single point with density of states, 2 runs (11 atoms, 9×9×9 k-mesh, 12×12×12 k-mesh for the density of states, spin-polarised): 13 to 14 min each on 32 vCPUs (AMD EPYC).", "Together these used 26 vCPU-hours.", "Of these, the runs added for the analysis of the shells (methods run: r²SCAN) used 13 vCPU-hours.", "Of these, the runs added for the analysis of the Fermi level (methods run: r²SCAN) used 13 vCPU-hours.", "A calculation may also rest on runs that weren't added for it."]}}